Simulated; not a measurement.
{"material": "amorphous Si₇₇Al₂₃ oxide", "nominal_atomic_percent": {"Al": 7.97, "O": 65.34, "Si": 26.69}, "how_its_cells_were_made": "The learned potential PET-MAD-S 1.6 cooled 6 melts of about 100 atoms (starting temperature 4100 to 4400 K) at 91 to 98 K/ps, with its pressure corrected to DFT's, to 45% of their starting temperature, and then to 300 K in a few ps. VASP, in r²SCAN+rVV10 without spin, then relaxed each glass's atoms and volume at 0 K. Springs kept the hot anions from pairing. So fast a quench leaves more disorder than a real glass has, and the composition may really crystallise or unmix.", "cell": "Number 3 of 6. One cell's values scatter about the glass's.", "atoms_in_the_cell": {"Al": 8, "O": 66, "Si": 27}, "structure": {"method": "A learned potential's quench, last relaxed in r²SCAN+rVV10 by our DFT code.", "cubic_cell_side_angstrom": 11.391, "positions_angstrom": {"Al": [[3.23, 10.81, 6.51], [5.07, 3.75, 8.51], [7.04, 7.56, 8.34], [9.83, 8.01, 4.72], [3.31, 4.94, 10.81], [7.83, 6.0, 5.47], [8.42, 3.52, 4.87], [10.04, 7.9, 7.78]], "O": [[5.74, 0.73, 5.02], [8.9, 7.35, 0.16], [1.11, 0.67, 2.85], [7.64, 6.15, 7.31], [0.58, 2.21, 7.66], [7.39, 9.67, 2.07], [10.53, 0.46, 11.0], [8.82, 3.75, 8.28], [7.2, 9.26, 4.65], [2.9, 9.79, 7.81], [8.63, 4.97, 10.45], [10.89, 2.84, 10.04], [0.09, 4.57, 2.35], [4.01, 1.69, 0.13], [2.72, 1.01, 6.73], [9.37, 3.38, 3.5], [4.92, 3.12, 4.34], [9.14, 4.75, 5.94], [5.79, 11.18, 0.52], [9.13, 8.68, 6.4], [9.62, 9.36, 3.62], [7.72, 11.03, 6.45], [4.37, 2.24, 8.9], [1.9, 9.55, 3.26], [6.89, 4.66, 4.82], [10.11, 2.64, 1.13], [9.08, 5.11, 1.6], [3.8, 7.8, 3.63], [3.6, 4.93, 8.98], [6.49, 3.88, 9.45], [2.17, 3.05, 2.61], [4.7, 4.22, 0.22], [8.55, 6.94, 4.32], [0.31, 8.36, 7.66], [2.09, 8.29, 5.59], [3.4, 8.71, 10.14], [5.34, 4.12, 6.86], [8.47, 2.27, 10.49], [5.52, 8.64, 0.45], [6.78, 5.96, 0.61], [3.61, 11.29, 9.78], [5.78, 7.47, 9.49], [1.99, 2.07, 9.94], [4.18, 6.55, 11.34], [1.14, 2.31, 5.02], [1.15, 4.42, 8.95], [5.23, 1.32, 2.46], [2.53, 3.7, 6.82], [0.78, 10.27, 1.0], [8.67, 8.15, 9.02], [7.75, 9.69, 10.91], [11.19, 7.19, 5.42], [3.27, 1.18, 4.12], [7.89, 2.12, 5.64], [2.42, 5.62, 3.0], [1.99, 4.74, 0.5], [6.59, 8.69, 7.15], [10.15, 6.16, 7.98], [8.06, 0.15, 3.85], [1.86, 6.25, 7.14], [10.39, 9.29, 10.65], [4.99, 5.8, 2.42], [3.29, 11.04, 1.6], [3.78, 10.09, 5.07], [4.38, 5.6, 4.91], [1.19, 10.34, 9.84]], "Si": [[3.52, 1.49, 10.0], [8.13, 9.94, 3.48], [2.72, 10.0, 9.38], [5.27, 5.55, 0.88], [7.37, 0.67, 5.24], [4.55, 0.6, 1.18], [1.87, 1.85, 3.64], [7.62, 9.43, 6.2], [0.05, 10.49, 10.97], [1.0, 7.51, 6.47], [6.61, 9.81, 0.68], [8.03, 3.64, 9.71], [3.85, 6.2, 3.5], [1.79, 10.74, 2.17], [5.32, 4.34, 5.3], [9.99, 1.99, 11.06], [4.82, 1.56, 3.99], [9.05, 5.13, 7.53], [4.74, 7.94, 10.61], [8.37, 5.84, 0.39], [2.27, 4.91, 7.88], [1.75, 2.27, 6.53], [0.8, 2.84, 9.15], [10.02, 3.91, 2.15], [8.93, 8.64, 10.6], [1.67, 4.51, 2.06], [2.91, 8.93, 4.37]]}}, "density": {"method": "The volume that VASP's r²SCAN+rVV10 gave after the learned potential's quench.", "known_error": "It was 4% from the measured density (root mean square) in 45 oxide glasses and dense films.", "g_per_cm3": 2.28}, "thermal_conductivity": {"method": "Calculated by the harmonic theory of Allen and Feldman, in r²SCAN+rVV10 without spin, by our plane-wave PAW DFT code. That relaxed the cell's atoms again at its volume, to 0.003 eV/Å, and found its force constants by perturbation theory, at 500 eV and Γ. They were interpolated to 4×4×4 wavevectors, with the long-ranged forces of the Born charges. A mode's diffusivity sums its couplings to the others by the heat flux, and we gave that sum's delta function a Gaussian's standard deviation of 1.5 meV, which is four spacings of the lower half of the modes. The modes have Bose–Einstein statistics, and the structure is frozen at every temperature. Anharmonicity, the long free paths of sound waves, any electrons' heat and a film's interfaces are left out.", "known_error": "It usually reads low, and it failed its check on films. For about 55 bulk oxide glasses at room temperature, it gave a median 0.8 of the measured value, and 0.65 to 1.1 for eight in ten. About a quarter of those were measured as diffusivities, which we multiplied by our own heat capacities. For 19 oxide and nitride films the median was 0.8 too, but that range was 0.5 to 1.6, and it predicted the changes between one laboratory's films no better than assuming none. In–Zn and In–Ga–Zn oxides read 0.45 to 0.75, and no oxide of Hf or Zr could be checked. Other temperatures are nearly unchecked, and the cold values can be much lower still, as Si₃N₄'s was at 100 K.", "at_300_k_w_per_m_k": 0.955, "along_x_y_and_z_at_300_k_w_per_m_k": [0.87, 0.975, 1.02], "by_temperature_w_per_m_k": {"100 K": 0.483, "150 K": 0.668, "200 K": 0.796, "250 K": 0.887, "300 K": 0.955, "400 K": 1.05, "500 K": 1.11, "600 K": 1.14}}, "dielectric_response": {"method": "Perturbation theory in r²SCAN+rVV10 by our DFT code, on a shifted 2×2×2 mesh, with the ions' part from the harmonic modes at Γ. One soft mode can dominate that part in a cell.", "known_error": "These weren't themselves checked against measurements. In 356 oxide cells both constants were a median 2% above those of a method in VASP, whose static constant erred by about 25% against measured oxides. That one was 1.6 to 1.8 times too high for five of nine films with much La or Zr, and only 0.4 to 0.6 of the four highest measured constants, those of Nb₂O₅, SrTa₂O₆, LaLuO₃ and a bismuth borate.", "electronic_dielectric_constant": 2.2, "static_dielectric_constant": 4.23, "mean_born_charges_e": {"Al": 2.56, "O": -1.62, "Si": 3.19}}, "run_times": ["r²SCAN+rVV10 relaxation, perturbation theory with a field and Allen–Feldman sums in our DFT code (101 atoms): 451 s on 16 vCPUs (AMD EPYC)."]}